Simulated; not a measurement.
{"formula": "Sc5TiCu4", "space_group": "P4/mmm", "property": "orbital make-up of the electronic states", "method": {"name": "r²SCAN, with Löwdin's projections of the states", "program": "our DFT code", "known_error": "In our tests on 61 crystals, our DFT code and VASP agreed within 0.05 eV on a centre and 1 point on a share nine times in ten, but another choice of orbitals often changes a share by 10 to 60% of itself, and typically moves a centre by 0.1 eV, or by 0.3 for an early metal's d and 0.7 for a metal's p."}, "notes": ["Our DFT code projects the states on free atoms' orbitals, made orthogonal by Löwdin's method, and our own script averages over energy, so counts and shares are approximate.", "A shell's centre is the mean energy of the middle 80% of its filled states, over all its element's atoms, and its marks are the means around their 10% and 90% points. Its count includes its share of the bonds, so a formally empty shell has one too.", "Energies are from the Fermi level, and states are counted down to −12 eV, or −17 for Sc 3d and Ti 3d. A shell may have gaps between its marks, so its centre is a mean and needn't be a level. Weight in a distant band can pull a mark far out, and the centre too.", "Densities of states are of both spins, and are converged to about 5%, except beside narrow peaks and in dips. Those at the Fermi level are averaged over about 0.1 eV, so beside a steep edge they take in its tail.", "The rest of the states lies in shells that aren't named, such as most elements' outer s, or in no orbital, as between the atoms. Most metals' empty p shells aren't projected on, so their neighbours' counts and shares take in part of that weight.", "The d shell of Sc is wide enough to take in part of the neighbours' states, so its weight in the filled states and at the Fermi level can be too high.", "The remaining notes are on the crystal's structure and ground state.", "r²SCAN can give a metal moments that are too large, or that the real one lacks, and can choose the wrong order."], "values": {"filled_shells": {"Sc 3d": {"electrons_per_atom": 1.9, "centre_eV": -1.67, "lower_mark_eV": -4.0, "upper_mark_eV": -0.2}, "Ti 3d": {"electrons_per_atom": 2.9, "centre_eV": -0.76, "lower_mark_eV": -1.7, "upper_mark_eV": -0.3}, "Cu 3d": {"electrons_per_atom": 9.7, "centre_eV": -3.35, "lower_mark_eV": -3.8, "upper_mark_eV": -2.8}}, "states_at_the_fermi_level_per_eV_per_atom": 0.73, "mean_states_per_eV_per_atom_in_ranges_from_the_fermi_level": {"−1.5 to 0 eV": 0.79, "−0.3 to 0 eV": 0.79, "0 to 0.3 eV": 0.63, "0 to 1.5 eV": 0.91}, "shares_at_the_fermi_level_percent": {"Sc 3d": 52, "Ti 3d": 13, "Cu 3d": 5, "the rest": 30}, "states_at_the_fermi_level_per_eV_per_atom_of_its_element": {"Sc 3d": 0.76, "Ti 3d": 0.93, "Cu 3d": 0.097}}, "structure": {"cell": {"a": 3.215, "c": 17.253}, "sites": [["Sc", "1a", 0, 0, 0], ["Sc", "2g", 0, 0, 0.1892], ["Sc", "2g", 0, 0, 0.3797], ["Ti", "1d", 0.5, 0.5, 0.5], ["Cu", "2h", 0.5, 0.5, 0.0938], ["Cu", "2h", 0.5, 0.5, 0.2842]], "relaxed_in": "r²SCAN", "starting_structure": "a calculated one from the Alexandria database"}, "ground_state": {"method": "r²SCAN", "program": "our DFT code", "energy_above_hull_meV_per_atom": 37, "magnetic_order": "antiferromagnetic"}, "notes_on_the_results": {"notes": ["Within 1.5 eV of the Fermi level the density of states, per eV and atom and averaged over about 0.1 eV, is highest (2.02) at +0.70 eV. It stays above half of that from +0.53 to +0.83 eV. Within 1.5 eV of the Fermi level it is lowest (0.42) at the lower end of that range."]}, "run_times": {"this_property": ["Our DFT code, r²SCAN single point with density of states (20 atoms, 192 k-points, 900-point k-mesh for the density of states, spin-polarised): 73 s on 16 vCPUs (AMD EPYC)."]}}